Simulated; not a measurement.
{"formula": "CsCa(N3)3·H2O", "space_group": "P-1", "property": "orbital make-up of the electronic states", "method": {"name": "r²SCAN, with Löwdin's projections of the states", "program": "our DFT code", "known_error": "In our tests on 61 crystals, our DFT code and VASP agreed within 0.05 eV on a centre and 1 point on a share nine times in ten, but another choice of orbitals often changes a share by 10 to 60% of itself, and typically moves a centre by 0.1 eV, or by 0.3 for an early metal's d and 0.7 for a metal's p."}, "notes": ["Our DFT code projects the states on free atoms' orbitals, made orthogonal by Löwdin's method, and our own script averages over energy, so counts and shares are approximate.", "A shell's centre is the mean energy of the middle 80% of its filled states, over all its element's atoms, and its marks are the means around their 10% and 90% points. Its count includes its share of the bonds, so a formally empty shell has one too.", "What a shell has below the lowest energy that is counted, as in the 2s bands of N, O and F, is left out, so its count can be short.", "Energies are from the valence-band top, and states are counted down to −12 eV, or −17 for Cs 5p. A shell may have gaps between its marks, so its centre is a mean and needn't be a level. Weight in a distant band can pull a mark far out, and the centre too.", "The shares of the highest filled and the lowest empty state are means over any states that are degenerate with them. Those within 0.3 eV can differ, since a flatter band nearby can outweigh that state.", "The rest of the states lies in shells that aren't named, such as most elements' outer s, or in no orbital, as between the atoms. Most metals' empty p shells aren't projected on, so their neighbours' counts and shares take in part of that weight.", "The empty d shell of Ca is projected on for the shares, and not for the counts.", "The empty d shell of Cs isn't projected on, so the other atoms' shares take in part of that weight.", "The d shell of Ca is wide enough to take in part of the neighbours' states, so its weight in the filled states can be too high.", "These states are calculated without spin–orbit coupling, which would split Cs 5p.", "The remaining notes are on the crystal's structure and ground state.", "r²SCAN makes azides too stable beside N₂. So an azide can seem stable though the real one would release energy by giving off N₂.", "The gap in r²SCAN is typically 20 to 30% too narrow, by our tests."], "structure": {"cell": {"a": 6.835, "b": 7.569, "c": 8.793, "alpha": 71.24, "beta": 82.72, "gamma": 80.39}, "sites": [["Cs", "2i", 0.2424, 0.1806, 0.0956], ["Ca", "2i", 0.3097, 0.1871, 0.6], ["O", "2i", 0.1075, 0.4019, 0.7208], ["N", "2i", 0.0408, 0.8172, 0.4472], ["N", "2i", 0.1852, 0.8664, 0.4661], ["N", "2i", 0.2297, 0.6192, 0.893], ["N", "2i", 0.2559, 0.7743, 0.8705], ["N", "2i", 0.2799, 0.9313, 0.8504], ["N", "2i", 0.3077, 0.436, 0.3387], ["N", "2i", 0.3326, 0.9187, 0.4826], ["N", "2i", 0.3905, 0.5704, 0.2908], ["N", "2i", 0.4709, 0.7044, 0.2421], ["H", "2i", 0.026, 0.5419, 0.3113], ["H", "2i", 0.1565, 0.4909, 0.7612]], "relaxed_in": "r²SCAN", "starting_structure": "a measured one from the Crystallography Open Database"}, "values": {"filled_shells": {"Cs 5p": {"electrons_per_atom": 6.0, "centre_eV": -6.89, "lower_mark_eV": -7.5, "upper_mark_eV": -5.9}, "O 2p": {"electrons_per_atom": 5.1, "centre_eV": -4.44, "lower_mark_eV": -8.3, "upper_mark_eV": -2.3}, "N 2p": {"electrons_per_atom": 3.3, "centre_eV": -4.07, "lower_mark_eV": -7.2, "upper_mark_eV": -0.2}, "H 1s": {"electrons_per_atom": 0.4, "centre_eV": -7.74, "lower_mark_eV": -8.4, "upper_mark_eV": -4.8}}, "shares_within_0.3_eV_of_the_valence_band_top_percent": {"N 2p": 97, "Ca 3d": 1, "O 2p": 1, "the rest": 2}, "shares_within_0.3_eV_of_the_conduction_band_bottom_percent": {"N 2p": 59, "Ca 3d": 26, "H 1s": 2, "the rest": 13}, "shares_of_the_highest_filled_state_percent": {"N 2p": 97, "O 2p": 1, "Ca 3d": 1, "the rest": 2}, "shares_of_the_lowest_empty_state_percent": {"N 2p": 58, "Ca 3d": 31, "H 1s": 1, "the rest": 9}}, "ground_state": {"method": "r²SCAN", "program": "our DFT code", "energy_above_hull_meV_per_atom": 206, "magnetic_order": "none"}, "notes_on_the_results": {"notes": ["The highest energy at which Cs 5p holds most of the states is −7.17 eV, with no empty range between that and the next filled states."]}, "run_times": {"this_property": ["Our DFT code, r²SCAN single point with density of states, 2 runs (28 atoms, 48 k-points, 504-point k-mesh for the density of states): 53 to 70 s each on 16 vCPUs (AMD EPYC).", "Of these, the runs added for the analysis of the shells (methods run: r²SCAN) used 19 vCPU-minutes.", "Of these, the runs added for the analysis of the band edges (methods run: r²SCAN) used 14 vCPU-minutes.", "A calculation may also rest on runs that weren't added for it."]}}